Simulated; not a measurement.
{"formula": "C12H12N2O8U", "space_group": "P-1", "property": "electric field gradients and quadrupole couplings", "method": {"name": "r²SCAN+rVV10", "program": "dft", "known_error": "In our tests on 74 crystals, 83 quadrupole couplings of various elements lay typically 10% from the measured ones, and within 25% four times in five, though small ones can be far off."}, "notes": ["The gradients are for atoms at rest. Vzz is the tensor's principal value of largest size. A coupling is the size of eQVzz/h, for the isotope's tabulated quadrupole moment Q (Stone, IAEA, INDC(NDS)-0833, 2021). A site's number counts its element's sites in the structure's order. The gradients are calculated with harder PAW data than usual, which can change the gradients at elements other than U by about a tenth.", "Spin–orbit coupling is left out, which can move the gradients at and beside U. In our tests it moved some heavy elements' by next to nothing, and Bi's in Bi₂Se₃ by over half.", "Our tests had no ²H, and no ¹⁴N in a molecule. Where water or a CH₃, NH₃ or NH₄ group turns, a measured coupling is an average, and can be far smaller.", "The remaining notes are on the crystal's structure and ground state.", "In a crystal of molecules, the gap in r²SCAN+rVV10 was typically 35 to 45% narrower than by G₀W₀ in our tests.", "With spin–orbit coupling a gap in r²SCAN+rVV10 is usually too narrow, so it needn't be nearer the real one than the gap without."], "values": {"sites": {"N": {"Vzz_1e21_V_per_m2": -8.52, "asymmetry": 0.28, "isotope": "14N", "quadrupole_coupling_size_MHz": 4.21, "highest_NQR_line_MHz": 3.45}, "H1": {"Vzz_1e21_V_per_m2": 2.67, "asymmetry": 0.08, "isotope": "2H", "quadrupole_coupling_size_MHz": 0.185, "highest_NQR_line_MHz": 0.142}, "H2": {"Vzz_1e21_V_per_m2": 2.75, "asymmetry": 0.06, "isotope": "2H", "quadrupole_coupling_size_MHz": 0.19, "highest_NQR_line_MHz": 0.145}, "H3": {"Vzz_1e21_V_per_m2": 2.72, "asymmetry": 0.03, "isotope": "2H", "quadrupole_coupling_size_MHz": 0.188, "highest_NQR_line_MHz": 0.142}, "H4": {"Vzz_1e21_V_per_m2": 2.75, "asymmetry": 0.04, "isotope": "2H", "quadrupole_coupling_size_MHz": 0.19, "highest_NQR_line_MHz": 0.144}, "H5": {"Vzz_1e21_V_per_m2": 3.79, "asymmetry": 0.11, "isotope": "2H", "quadrupole_coupling_size_MHz": 0.262, "highest_NQR_line_MHz": 0.204}, "H6": {"Vzz_1e21_V_per_m2": 2.29, "asymmetry": 0.2, "isotope": "2H", "quadrupole_coupling_size_MHz": 0.158, "highest_NQR_line_MHz": 0.127}, "U": {"Vzz_1e21_V_per_m2": 97.0, "asymmetry": 0.08, "Vzz_axis": "towards a neighbouring O"}, "C1": {"Vzz_1e21_V_per_m2": 4.58, "asymmetry": 0.19}, "C2": {"Vzz_1e21_V_per_m2": 2.85, "asymmetry": 0.41}, "C3": {"Vzz_1e21_V_per_m2": 4.43, "asymmetry": 0.48}, "C4": {"Vzz_1e21_V_per_m2": 3.67, "asymmetry": 0.03}, "C5": {"Vzz_1e21_V_per_m2": 4.73, "asymmetry": 0.09}, "C6": {"Vzz_1e21_V_per_m2": 4.1, "asymmetry": 0.46}, "O1": {"Vzz_1e21_V_per_m2": -9.2, "asymmetry": 0.76, "isotope": "17O", "quadrupole_coupling_size_MHz": 5.7, "highest_NQR_line_MHz": 1.57}, "O2": {"Vzz_1e21_V_per_m2": 1.18, "asymmetry": 0.57, "isotope": "17O", "quadrupole_coupling_size_MHz": 0.728, "highest_NQR_line_MHz": 0.207}, "O3": {"Vzz_1e21_V_per_m2": -9.33, "asymmetry": 0.77, "isotope": "17O", "quadrupole_coupling_size_MHz": 5.77, "highest_NQR_line_MHz": 1.59}, "O4": {"Vzz_1e21_V_per_m2": -12.6, "asymmetry": 0.7, "isotope": "17O", "quadrupole_coupling_size_MHz": 7.81, "highest_NQR_line_MHz": 2.17}}}, "structure": {"cell": {"a": 5.521, "b": 7.062, "c": 9.684, "alpha": 105.22, "beta": 105.7, "gamma": 99.54}, "sites": [["N", "2i", 0.2515, 0.4541, 0.7202], ["H", "2i", 0.0609, 0.4599, 0.8762], ["H", "2i", 0.3505, 0.7748, 0.308], ["H", "2i", 0.3786, 0.912, 0.5836], ["H", "2i", 0.4124, 0.4266, 0.55], ["H", "2i", 0.4847, 0.2253, 0.9808], ["H", "2i", 0.4992, 0.6307, 0.8597], ["U", "1a", 0, 0, 0], ["C", "2i", 0.0151, 0.1619, 0.3063], ["C", "2i", 0.0176, 0.2434, 0.4642], ["C", "2i", 0.0425, 0.3968, 0.758], ["C", "2i", 0.1883, 0.7355, 0.3465], ["C", "2i", 0.2021, 0.8124, 0.4962], ["C", "2i", 0.2388, 0.378, 0.5762], ["O", "2i", 0.1801, 0.9741, 0.7905], ["O", "2i", 0.1935, 0.8326, 0.0492], ["O", "2i", 0.2067, 0.2262, 0.2678], ["O", "2i", 0.3771, 0.2686, 0.0412]], "relaxed_in": "r²SCAN+rVV10", "starting_structure": "a measured one from the Crystallography Open Database"}, "ground_state": {"method": "r²SCAN+rVV10", "program": "dft", "energy_above_hull_meV_per_atom": 179, "magnetic_order": "none"}, "notes_on_the_results": {"notes": ["The remaining notes are on the crystal's structure and ground state.", "Its volume ends 8% smaller than in the measured structure from which it began. The calculation leaves out thermal and zero-point expansion."]}, "run_times": {"this_property": ["r²SCAN+rVV10 single point with electric field gradients (35 atoms, 140 k-points, 800 eV cutoff): 81 s on 16 vCPUs (AMD EPYC)."]}}